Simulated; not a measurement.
{"formula": "Ta5Ni4As4", "space_group": "I4/m", "property": "relaxed structure and formation energy", "method": {"name": "r²SCAN", "program": "dft", "known_error": "On compounds other than oxides and halides in our tests, it missed measured formation enthalpies by 0.06 eV per atom and volumes by 1.6% on average. Its competing phases and elements may have used any of our builds. Put on one zero, their energies agreed within 0.13 meV per atom in nine of ten, but about one magnetic run in fifty ended in another state."}, "notes": ["A learned potential took the relaxation's first steps, and DFT finished it. No distortion of lower symmetry was looked for, except any that an order of spins or orbitals brings, so the crystal may be unstable against one.", "The values with spin–orbit coupling rest on a further run, with no atom moved. All the others leave it out.", "The hull is built from a list of measured and predicted phases of these elements, in the same method. Most of those were relaxed by a learned potential and then loosely by DFT, which in a few left the potential's cell as it was.", "In our tests the cohesive energies of 22 transition metals missed by 0.4 eV per atom on average, and a compound carries its elements' errors in proportion.", "The states at the Fermi level are averaged over about 0.1 eV.", "A label such as Ta1 counts that element's sites, in the structure's order.", "The formation energy is relative to bcc Ta, ferromagnetic fcc Ni and black As (not its usual form).", "Our list of phases has no other structure of this formula, so none was compared."], "values": {"formation_energy_eV_per_atom": -0.461, "energy_above_hull_meV_per_atom": 50, "cohesive_energy_eV_per_atom": 5.84, "band_gap_eV": 0.0, "states_at_fermi_level_per_eV_per_atom": 0.39, "unenhanced_sommerfeld_coefficient_mJ_per_K2_per_mol_of_atoms": 0.93, "density_g_per_cm3": 12.82, "volume_Å3_per_atom": 14.34, "magnetic_order": "none", "formation_energy_with_spin_orbit_eV_per_atom": -0.461, "band_gap_with_spin_orbit_eV": 0.0, "states_at_fermi_level_with_spin_orbit_per_eV_per_atom": 0.41, "dimensions_of_bonding": 3, "is_polar": false, "nearest_neighbours_Å": {"Ni–As": 2.28, "Ta–As": 2.63}, "neighbours": {"Ta1": "4 As at 2.68 Å and 10 Ta (8 at 2.98 and 2 at 3.64 Å)", "Ta2": "5 As (2 at 2.63, 2 at 2.71 and 1 at 2.76 Å), 4 Ni (1 at 2.87, 2 at 2.89 and 1 at 2.95 Å) and 6 Ta (2 at 2.98, 2 at 3.25 and 2 at 3.34 Å)", "Ni": "3 As (2 at 2.28 and 1 at 2.30 Å), 5 Ni (4 at 2.69 and 1 at 2.79 Å) and 4 Ta (1 at 2.87, 2 at 2.89 and 1 at 2.95 Å)", "As": "3 Ni (2 at 2.28 and 1 at 2.30 Å) and 6 Ta at 2.63 to 2.76 Å"}, "lowest_mixture_of_other_formulas": [{"formula": "TaAs", "space_group": "I4_1md", "share_of_atoms": 0.58, "formation_energy_eV_per_atom": -0.636, "structure_is_from": "the Materials Project"}, {"formula": "TaNi3", "space_group": "I4/mmm", "share_of_atoms": 0.378, "formation_energy_eV_per_atom": -0.341, "structure_is_from": "the Materials Project"}, {"formula": "Ni11As8", "space_group": "P4_12_12", "share_of_atoms": 0.042, "formation_energy_eV_per_atom": -0.309, "structure_is_from": "the Materials Project"}], "energy_above_that_mixture_meV_per_atom": 50}, "structure": {"cell": {"a": 10.121, "c": 3.641}, "sites": [["Ta", "2a", 0, 0, 0], ["Ta", "8h", 0.3059, 0.3704, 0], ["Ni", "8h", 0.1086, 0.5851, 0], ["As", "8h", 0.0573, 0.2588, 0]], "relaxed_in": "r²SCAN", "before_relaxation": {"source": "a guess, made by putting other elements into another crystal's structure, and relaxing or resizing it with learned potentials", "space_group": "I4/m", "cell": {"a": 10.079, "c": 3.674}, "sites": [["Ta", "2a", 0, 0, 0], ["Ta", "8h", 0.3065, 0.3705, 0], ["Ni", "8h", 0.108, 0.5827, 0], ["As", "8h", 0.057, 0.2593, 0]]}}, "notes_on_the_results": {"notes": ["Through its 4 As, Ta1 shares edges with 8 Ta, and corners with 4 Ta (Ta–As–Ta 127°) and 12 Ni. Through its 5 As, Ta2 shares edges with 8 Ta and 4 Ni, and corners with 9 Ta (Ta–As–Ta 127 to 137°) and 7 Ni. Through its 3 As, Ni shares edges with 4 Ta, and corners with 10 Ta and 6 Ni (Ni–As–Ni 72 to 106°).", "The relaxed crystal is itself among the listed phases, one built by analogy with a form of Ta₅Ni₄P₄.", "No lower state came from starting with parallel or opposed spins."]}, "run_times": {"relaxation_and_ground_state": ["The learned potential PET-OMat, first guess at the structure, which DFT may not use (13 atoms): 9 s on 4 vCPUs (AMD EPYC).", "r²SCAN single point, 6 runs (13 atoms): from 11 s to 34 s (both of those: 180 k-points, spin-polarised, light settings) on 4 vCPUs, summing to 1.9 min.", "r²SCAN single point, 6 runs: from 7 s (13 atoms, 648 k-points) to 41 s (26 atoms, 96 k-points, spin-polarised, light settings) on 16 vCPUs, summing to 2.1 min.", "r²SCAN relaxation (13 atoms, 192 k-points, 6 steps): 11 s on 16 vCPUs (Intel Xeon).", "r²SCAN single point with band energies (13 atoms, 324 k-points, bands at 195 k-points): 10 s on 16 vCPUs (AMD EPYC).", "r²SCAN single point with density of states (13 atoms, 135 k-points, 1,080-point k-mesh for the density of states): 22 s on 16 vCPUs (Intel Xeon).", "r²SCAN+SOC single point with density of states (13 atoms, 135 k-points, 1,080-point k-mesh for the density of states): 46 s on 16 vCPUs (Intel Xeon).", "Together these used 66 vCPU-minutes."]}}